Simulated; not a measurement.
{"formula": "YS2", "space_group": "C2/m", "property": "band gap under pressure", "method": {"name": "r²SCAN, from cells of slightly less and more volume with the shape and atoms relaxed, at 0 K", "program": "dft", "known_error": "In our tests of r²SCAN on nine mostly stiff crystals without moments, the gap's dE/d ln V was on average 1.0 eV from the measured one and its dE/dP 7 meV per GPa, though a soft crystal's error per GPa can be many times that."}, "notes": ["The remaining notes are on the crystal's structure and ground state.", "The gap in r²SCAN is typically 20 to 30% too narrow, by our tests."], "values": {"gap_slope_with_pressure_meV_per_GPa": -25.1, "gap_slope_with_log_volume_eV": 1.87, "least_direct_gap_slope_with_log_volume_eV": 1.09, "hydrostatic_bulk_modulus_GPa": 74.3}, "structure": {"cell": {"a": 8.836, "b": 4.281, "c": 7.324, "beta": 95.53}, "sites": [["Y", "4i", 0.1779, 0, 0.2216], ["S", "4i", 0.1365, 0, 0.8466], ["S", "4i", 0.3925, 0, 0.5449]], "relaxed_in": "r²SCAN", "starting_structure": "a calculated one from the Open Quantum Materials Database"}, "ground_state": {"method": "r²SCAN", "program": "dft", "energy_above_hull_meV_per_atom": 3, "band_gap_eV": 2.21, "magnetic_order": "none"}, "notes_on_the_results": {"notes": ["With 2% less and more volume (steps of 0.02 in ln V), and the shape and atoms relaxed, the pressure changes by +1.54 and −1.43 GPa, which is a bulk modulus of 74.3 GPa. Each 1% of volume changes a by 0.18%, b by 0.48% and c by 0.33%, and the angles too.", "The r²SCAN gap changes by −39 meV when squeezed and by +36 meV when stretched, so dE/d ln V is 1.87 eV and dE/dP is −25.1 meV per GPa.", "The least direct gap changes by −23 meV when squeezed and by +20 meV when stretched, so its dE/d ln V is 1.09 eV and its dE/dP is −14.6 meV per GPa."]}, "run_times": {"this_property": ["r²SCAN relaxation in a fixed cell, 7 runs (6 atoms, 300 k-points): from 7 s (3 steps) to 13 s (5 steps) on 16 vCPUs (AMD EPYC), summing to 67 s.", "r²SCAN single point with band energies, 3 runs (6 atoms, 72 k-points, bands at 68 k-points): 6 to 10 s each on 4 vCPUs (AMD EPYC), summing to 23 s.", "Together these used 19 vCPU-minutes."]}}